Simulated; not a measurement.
{"formula": "Sr2CaPaO6", "space_group": "P2_1/c", "property": "band gap", "method": {"name": "HSE06, without phonons or spin–orbit coupling", "program": "dft", "known_error": "We have no test on such magnets, and in our tests on 44 magnetic insulators of 3d metals HSE06 missed the measured gap by 0.7 eV on average."}, "notes": ["The least direct gap is taken within one spin.", "Spin–orbit coupling, which is left out, may narrow this gap, as it does those of UO₃'s forms by 0.4 to 1.0 eV (Wei et al., 2025).", "Without it, HSE06's gaps for four of those are 0.3 to 1.3 eV wider than the measured ones.", "HSE06's band edges were sought on its k-mesh, at points where the ground state's bands lie at or near their edges, and where its own levels pointed to a narrower gap. So a place that symmetry doesn't fix is usually taken from those bands, and is only rough.", "HSE06 with spin–orbit coupling isn't set up here for magnets.", "Coordinates of k are in the reciprocal axes of the conventional cell.", "The remaining notes are on the crystal's structure and ground state.", "Few compounds of Pa have been made, so a missing competing phase is likelier than usual.", "Without a U, r²SCAN can turn an insulating oxide or halide with moments into a metal.", "r²SCAN can give a metal moments that are too large, or that the real one lacks, and can choose the wrong order."], "caution": "The crystal's structure or ground state is in some doubt; see the notes after the results.", "structure": {"cell": {"a": 5.985, "b": 6.105, "c": 10.335, "beta": 123.98}, "sites": [["Sr", "4e", 0.225, 0.0476, 0.7443], ["Ca", "2a", 0, 0, 0], ["Pa", "2d", 0.5, 0, 0.5], ["O", "4e", 0.1618, 0.196, 0.4458], ["O", "4e", 0.2345, 0.7227, 0.4305], ["O", "4e", 0.3706, 0.0476, 0.2615]], "relaxed_in": "r²SCAN", "starting_structure": "a calculated one from the Alexandria database"}, "values": {"band_gap_eV": 0.25, "gap_type": "indirect", "valence_top_at": "zone-boundary point k = (0.5, 0.5, −0.5)", "conduction_bottom_at": "zone-boundary point k = (0.5, 0, 0)", "least_direct_gap_eV": 0.55, "least_direct_gap_at": "near k = (0.33, 0.22, −0.17)", "band_gap_with_spin_orbit_eV": null, "sizes_of_the_largest_moments_within_atomic_spheres_μB": {"O": 0.28}}, "ground_state": {"method": "r²SCAN", "program": "dft", "energy_above_hull_meV_per_atom": 71, "band_gap_eV": 0.0, "band_gap_with_spin_orbit_eV": 0.0, "magnetic_order": "ferromagnetic", "kind_of_order_is_decided_in_this_method": false}, "notes_on_the_results": {"notes": ["Both edges belong to the minority spin.", "The remaining notes are on the crystal's structure and ground state.", "The magnetic order is undecided, since the lowest states are too close to rank with confidence."]}, "run_times": {"this_property": ["HSE06 single point with band energies, 2 runs (20 atoms, 60 k-points, spin-polarised): 29 min (bands at 14 k-points) and 41 min (bands at 16 k-points) on 16 vCPUs (Intel Xeon).", "PBEsol+U single point (20 atoms, 8 k-points, spin-polarised): 16 s on 4 vCPUs (Intel Xeon).", "HSE06 single point (20 atoms, 60 k-points, spin-polarised): 10 min on 16 vCPUs (Intel Xeon).", "Together these used 22 vCPU-hours."]}}